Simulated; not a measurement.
{"material": "P-3m1 Ta₂C(0001) on P6₃/mmc Mo₂GaC(0001)", "family": "joints between two conductors", "design": {"substrate": "Mo2GaC", "film": "Ta2C", "fit": 1}, "method": "One abrupt interface between two stoichiometric slabs in vacuum, at 0 K, with the film strained to the substrate. Indices are on the axes of each space group's standard setting. Each crystal was relaxed beforehand in r²SCAN+rVV10 in VASP. The learned potential PET-MAD ranked its faces and endings, and with D3 chose the arrangement, and but for magnetic metals and some other magnets set the film's thinning and inner displacements and each slab's far face, which DFT holds as they are. r²SCAN+rVV10 in our DFT code (PAW, 480 eV, dipole correction) relaxed up to 6 Å on each side of the interface, and the same atoms of each slab alone, for up to three pairs of endings. The values are those of the pair with the highest work of separation less the cost of its two cuts, which is the potential's less what the bare slabs gain in DFT.", "check_against_measurements": {"summary": "The works were compared with published values for 30 pairs. The 6 pairs of solid elements, whose values rest on estimated surface energies, were 0.27 J/m² off (root mean square), but the 24 of a metal on a carbide, nitride or boride, mostly measured as liquid drops and then raised by 28% (the median by which the solid metals' calculated surface energies exceed their liquids' measured surface tensions), were 1.3 J/m² too high on average, and their differences hardly beat predicting none (1.15 against 1.26 J/m²). The work functions of 41 faces, nearly all of elements, were 0.31 eV off, and 0.11 eV too low on average. Works between other compounds, and the distance, are unchecked. About a fifth of the library was added after this comparison: most of its magnets, ordered alloys and semimetals, every crystal of over 24 atoms, and those with Pr, Nd or a noble gas.", "properties": {"work of separation": {"bar": "missed, with an error in a change of 1.18 J/m², against a bar of 0.45 and 1.44 for predicting no change", "least_change_taken_as_resolved": "1.45 J/m²"}, "contact potential": {"bar": "missed, with an error in a change of 0.41 eV, against a bar of 0.30 and 0.82 for predicting no change", "least_change_taken_as_resolved": "0.45 eV"}}}, "warnings": ["Nothing tests how far the two crystals would react in time, or whether this interface could be grown. Other faces, endings or oxygen contents can give very different values."], "substrate": {"formula": "Mo2GaC", "space_group": "P6_3/mmc", "lattice_lengths_A": [3.046, 3.046, 13.104], "face": "(0001)", "cells_in_the_ending": 1, "outer_planes_before_relaxing": "Mo, C at 1.2 Å, Mo at 2.3 Å", "on_the_relaxed_bare_face": "each element's outermost atom lies at a depth of 0.0 Å for Mo, 1.1 Å for C and 4.4 Å for Ga", "bare_work_function_eV": 4.76}, "film": {"formula": "Ta2C", "space_group": "P-3m1", "lattice_lengths_A": [3.103, 3.103, 4.935], "face": "(0001)", "cells_in_the_ending": 1, "outer_planes_before_relaxing": "Ta, C at 1.3 Å, Ta at 2.5 Å", "on_the_relaxed_bare_face": "each element's outermost atom lies at a depth of 0.0 Å for Ta and 1.2 Å for C", "note": "The lattice lengths are the unstrained crystal's, and the bare levels the strained film's.", "bare_work_function_eV": 5.06}, "fit": "1 cell of Ta₂C(0001) on 1 of Mo₂GaC(0001), with [2-1-10] along [11-20], in 8.0 Å² and 17 atoms; the film is strained by −1.8% and −1.8% in the plane and +1.4% along its normal", "values": {"work_of_separation_J_per_m2": 6.85, "shortest_distance_across_A": 2.91, "contact_potential_eV": 0.3}, "standard_errors": {}, "definitions": {"work_of_separation_J_per_m2": "The energy to part the interface into two relaxed slabs, with the film still strained.", "shortest_distance_across_A": "The shortest distance between an atom of the substrate and one of the film.", "contact_potential_eV": "The film's work function less the substrate's, on the bare faces that join."}, "search": ["the learned potential PET-MAD, with D3's dispersion, relaxed 32 placings of 2 pairs of endings, and has a work of separation of 7.33 J/m² for this one", "Mo₂GaC ends, before relaxing and in one cell of its face, in Mo, C at 1.2 Å, Mo at 2.3 Å", "Ta₂C ends, before relaxing and in one cell of its face, in Ta, C at 1.3 Å, Ta at 2.5 Å"], "other_endings": [], "bonding": "shortest distance across 2.91 Å (Ta–Mo, the film's atom first); contacts within 1.17 times their covalent radii and 0.7 Å of both atoms' shortest: Ta–Mo 37.3 per nm² at 2.91–2.92 Å", "structure": {"cell_A": [[3.046, 0.0, 0.0], [-1.523, 2.638, 0.0], [0.0, 0.0, 40.32]], "symbols": "Ga Mo C Mo Ga Mo C Mo Ta C Ta Ta C Ta Ta C Ta", "substrate_atoms": 8, "positions_from_the_learned_potential_A": [[0.0, 1.76, 7.23], [1.53, 0.89, 9.31], [-0.0, 0.0, 10.48], [0.0, 1.76, 11.66], [1.52, 0.88, 13.76], [0.0, 1.75, 15.86], [1.52, 2.63, 17.04], [1.53, 0.87, 18.2], [1.49, 0.89, 33.09], [3.02, 0.01, 31.8], [-0.03, 1.77, 30.52], [1.49, 0.88, 28.09], [3.01, 0.0, 26.82], [-0.03, 1.76, 25.54], [1.49, 0.88, 23.11], [3.02, 0.0, 21.83], [-0.03, 1.76, 20.56]], "relaxed_positions_A": [[0.0, 1.76, 7.23], [1.53, 0.89, 9.31], [-0.0, 0.0, 10.48], [0.0, 1.76, 11.66], [1.52, 0.88, 13.76], [-0.0, 1.76, 15.87], [1.52, 2.64, 17.05], [1.52, 0.88, 18.22], [1.5, 0.89, 33.1], [3.03, 0.01, 31.81], [-0.02, 1.77, 30.52], [1.5, 0.89, 28.09], [3.02, 0.01, 26.82], [-0.02, 1.77, 25.54], [1.53, 0.87, 23.09], [3.05, -0.01, 21.82], [0.0, 1.75, 20.55]], "largest_force_eV_per_A": 0.011}, "run_times": ["structure search with the learned potential PET-MAD and D3 (17 atoms): 68 s on 16 vCPUs (AMD EPYC).", "r²SCAN+rVV10 relaxation of a slab in our DFT code, 3 runs (8 to 17 atoms): 18 to 28 s each on 16 vCPUs (AMD EPYC).", "r²SCAN+rVV10 single point of a slab in our DFT code, 3 runs (8 to 17 atoms): 12 to 16 s each on 16 vCPUs (AMD EPYC)."]}